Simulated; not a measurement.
{"formula": "LiCoAsO4", "space_group": "Pnma", "property": "dielectric response", "method": {"name": "r²SCAN+U (U = 2.3 eV on Co) finite displacements for the vibrations and the Born charges, by forces and Berry phases, and HSE06 perturbation theory for the electronic permittivity, at 0 K, in its magnetic order", "program": "dft", "known_error": "In our tests of this method on magnetic insulators in which HSE06 gave a value, most of them with a U, the electronic permittivity was typically 5% from the measured one (12 crystals, whose mean errors reached 10%), and the static one typically 7% (15, many measured at room temperature, whose mean errors reached 21%)."}, "notes": ["Perturbation theory here doesn't take r²SCAN with spin, so the electronic permittivity is HSE06's, on the same structure.", "The indices and the reflectance, at normal incidence, hold well below the gap and above the vibrations, and the polarisability is by Clausius and Mossotti's relation. A single permittivity is a mean over directions, and the single index and the reflectance follow from the mean electronic permittivity. The principal indices are listed lowest first, and the birefringence is their spread.", "Tensors have x along a and y in the plane of a and b, and a Born tensor is that of the atom at its site's listed position, with a row for each direction of the field. An element's sites are numbered in the structure's order.", "The listed frequencies are harmonic, at Γ and transverse, with each degenerate set given once. Stability away from Γ wasn't calculated.", "The remaining notes are on the crystal's structure and ground state.", "In our tests on oxides, the gap in r²SCAN with a U missed measured ones by 0.5 eV on average, and was about as often too wide as too narrow.", "r²SCAN+U can choose the wrong magnetic order, or give one to a crystal that really has none."], "values": {"static_permittivity": 8.47, "electronic_permittivity": 3.21, "ionic_permittivity": 5.25, "refractive_index": 1.79, "principal_refractive_indices": [1.787, 1.79, 1.8], "birefringence": 0.013, "reflectance_below_the_gap": 0.081, "electronic_polarisability_Å3_per_formula_unit": 7.75, "static_permittivity_tensor": [[9.91, 0, 0], [0, 7.9, 0], [0, 0, 7.59]], "electronic_permittivity_tensor": [[3.21, 0, 0], [0, 3.2, 0], [0, 0, 3.24]], "born_charges_e": [{"site": "Li", "mean": 1.13, "tensor": [[0.98, -0.25, 0.05], [-0.16, 1.05, -0.09], [-0.05, 0.02, 1.35]]}, {"site": "Co", "mean": 2.3, "tensor": [[2.52, 0, 0.12], [0, 2.37, 0], [0.08, 0, 2.0]]}, {"site": "As", "mean": 3.37, "tensor": [[3.4, 0, -0.1], [0, 3.41, 0], [0.19, 0, 3.29]]}, {"site": "O1", "mean": -1.69, "tensor": [[-2.39, 0, -0.11], [0, -1.29, 0], [0.03, 0, -1.39]]}, {"site": "O2", "mean": -1.62, "tensor": [[-1.42, 0, 0.19], [0, -1.22, 0], [0.21, 0, -2.24]]}, {"site": "O3", "mean": -1.74, "tensor": [[-1.55, 0.25, 0.28], [0.39, -2.17, 0.02], [0.27, 0.13, -1.51]]}], "infrared_active_frequencies_cm-1": [119, 131, 161, 172, 183, 190, 193, 216, 216, 233, 258, 266, 274, 307, 323, 337, 347, 357, 376, 394, 415, 417, 423, 425, 450, 468, 511, 525, 746, 798, 804, 812, 840, 856, 882], "permittivity_that_each_adds": [0.0, 0.03, 0.01, 0.03, 0.16, 1.03, 0.19, 0.16, 0.06, 0.0, 0.26, 0.0, 0.21, 0.13, 0.11, 0.62, 0.02, 0.73, 0.4, 0.05, 0.02, 0.19, 0.0, 0.02, 0.2, 0.0, 0.05, 0.05, 0.22, 0.08, 0.0, 0.1, 0.12, 0.0, 0.01], "other_optical_frequencies_cm-1": [76, 90, 97, 123, 134, 139, 139, 140, 142, 145, 177, 198, 202, 210, 215, 221, 224, 248, 260, 264, 267, 280, 291, 319, 335, 337, 363, 374, 386, 391, 411, 429, 436, 440, 462, 491, 520, 748, 765, 768, 783, 788, 809, 811, 844, 855], "highest_polar_longitudinal_frequency_cm-1": 907}, "structure": {"cell": {"a": 10.439, "b": 5.99, "c": 4.89}, "sites": [["Li", "4a", 0, 0, 0], ["Co", "4c", 0.2224, 0.25, 0.4888], ["As", "4c", 0.4053, 0.25, 0.932], ["O", "4c", 0.0534, 0.25, 0.71], ["O", "4c", 0.4044, 0.25, 0.2741], ["O", "8d", 0.1701, 0.5312, 0.2752]], "relaxed_in": "r²SCAN+U (U = 2.3 eV on Co)", "starting_structure": "a calculated one from the Materials Project"}, "ground_state": {"method": "r²SCAN+U", "program": "dft", "energy_above_hull_meV_per_atom": 6, "magnetic_order": "antiferromagnetic"}, "notes_on_the_results": {"notes": ["Of the 5.25 that the ions add to the mean permittivity, 1.03 comes from the vibration at 190 cm⁻¹ (kinetic energy 59% Li, 16% Co, 13% O and 12% As), 0.73 from that at 357 cm⁻¹ (55% Li and 36% O) and 0.62 from that at 337 cm⁻¹ (60% O, 26% Li and 13% As). The lowest vibration that adds 0.1 or more is at 183 cm⁻¹ (83% Co), and adds 0.16. The polar vibrations' mean frequency, weighted by what each adds and taken over inverse squares, is 271 cm⁻¹.", "The lowest optical vibration's kinetic energy is 43% As, 28% O, 17% Co and 11% Li, and the highest one's 78% O and 19% As.", "The structure's symmetry forbids piezoelectricity.", "For comparison, the crystal was relaxed again and calculated wholly in PBEsol, with a U of 3.32 eV on Co. Its volume there is 0.7% smaller. Its gap on the k-mesh is then 2.33 eV. That gives a mean electronic permittivity of 3.77 and a static one of 9.28, with the lowest vibration at 66 cm⁻¹. That relaxation, and any run in PBEsol with phonons or Berry phases, count in this record's times, but not in its values."]}, "run_times": {"this_property": ["r²SCAN+U finite-difference Γ-point phonons with their ground state (28 atoms, 48 k-points, spin-polarised): 41 min on 16 vCPUs (Intel Xeon).", "r²SCAN+U single point with Berry-phase polarisation, 26 runs (28 atoms, 90 k-points, spin-polarised): 17 s to 2.2 min each on 16 vCPUs, summing to 24 min.", "HSE06 single point (28 atoms, 18 k-points, spin-polarised): 3.4 min on 16 vCPUs (AMD EPYC).", "HSE06 DFPT permittivity and Born charges with their ground state (28 atoms, 18 k-points, further k-points of its own for the field's response, spin-polarised): 10 min on 32 vCPUs (Intel Xeon).", "PBEsol+U single point, 2 runs (28 atoms, 36 k-points, spin-polarised): 31 to 44 s each on 4 vCPUs (AMD EPYC).", "PBEsol+U single point (28 atoms, 140 k-points, spin-polarised): 27 s on 16 vCPUs (AMD EPYC).", "PBEsol+U search for the lowest filling of the orbitals (28 atoms, 8 k-points, spin-polarised, light settings): 97 s on 4 vCPUs (AMD EPYC).", "PBEsol+U relaxation (28 atoms, 36 k-points, spin-polarised, 6 steps): 23 s on 16 vCPUs (AMD EPYC).", "PBEsol+U single point with band energies, 2 runs (28 atoms, 140 k-points, spin-polarised): 26 s (bands at 4 k-points) and 51 s (bands at 72 k-points) on 16 vCPUs (AMD EPYC).", "PBEsol+U DFPT Γ-point phonons, permittivity and Born charges with their ground state (28 atoms, 48 k-points, 192-point k-mesh for the field's response in a reduced basis, spin-polarised): 44 min on 16 vCPUs (AMD EPYC).", "Together these used 36 vCPU-hours."]}}